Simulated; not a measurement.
{"material": "Re(0001) on GaN(10−10) (wurtzite structure)", "family": "metal films on covalent crystals", "design": {"metal": "Re(0001)", "substrate": "GaN(10-10)"}, "interface": "Re(0001) on GaN(10−10) (wurtzite structure)", "metal_structure": "hcp", "model": "A clean film on a clean face, at 0 K. It is strained to a common cell with at least six of its atoms to a layer, and never to a smaller one or a multiple of that, even where the two lattices match, so it usually meets the face at many different sites. The work of adhesion is the work to part them, or twice the metal's surface energy if that is less. The contact angle follows from it by the Young–Dupré equation.", "method": "r²SCAN+rVV10 with PAW at 450 eV, in the DFT code. The learned potential PET-MAD searched for the face's reconstruction and the film's placing, and DFT relaxed the lowest that it found, with the ceramic's lower half held and the film's outer layers rigid. There is no dipole correction. Each material's crystal and surface energy, and an insulator's band edges, were calculated once beforehand, and aren't among this design's timed runs.", "check_against_measurements": {"summary": "This method failed its check. The work of adhesion was compared with published wetting, mostly read at second hand. Nearly all is of liquid drops, whose works were divided by 0.78, the median ratio of the liquids' measured tensions to the calculated surface energies. On 27 pairs, changes were 0.65 J/m² off, where 0.45 was allowed and predicting none gives 0.61, and the values were 0.7 J/m² too high on average, perhaps because the measured faces were oxidised. Changes of metal on one crystal were 0.44 off, against 0.70, and changes of crystal 0.92, against 0.36. The angle was not scored, and the height and the barrier are unchecked. Only six of the listed crystals were compared, and no film of Sb, Bi or a compound.", "properties": {}}, "work_of_adhesion_J_per_m2": 2.46, "work_to_part_J_per_m2": 2.46, "work_to_part_before_sides_relax_J_per_m2": 3.72, "work_to_part_by_PET_MAD_J_per_m2": 2.32, "given_back_as_sides_relax_J_per_m2": {"film": 0.33, "ceramic": 0.94}, "contact_angle_degrees": 104, "metal_surface_energy_J_per_m2": 3.21, "ceramic_surface_energy_mean_of_both_faces_J_per_m2": 2.07, "first_layer_above_highest_ceramic_atom_angstrom": 1.76, "first_layer_to_nearest_ceramic_atom": {"Re–Ga": {"least_angstrom": 2.49, "mean_angstrom": 2.75, "film_atoms": 15, "film_atoms_near_the_least": 9, "near_means_within_angstrom": 0.35}, "Re–N": {"least_angstrom": 2.12, "mean_angstrom": 2.69, "film_atoms": 15, "film_atoms_near_the_least": 8, "near_means_within_angstrom": 0.35}}, "in_the_top_angstrom_of_a_cell_of_the_bare_face": "2 N and 2 Ga", "area_angstrom2": 98.6, "film_principal_strains": [0.0143, -0.0125], "angle_as_laid_between_film_shortest_in_plane_bond_and_face_shortest_repeat_degrees": 22.2, "k_mesh": [3, 2, 1], "electron_barrier_with_HSE06_edges_eV": 1.12, "ceramic_HSE06_gap_on_its_mesh_eV": 3.25, "barrier_range_over_the_middle_atoms_eV": 0.58, "barrier_definition": "The bulk's HSE06 conduction edge, lined up on the electrostatic potential at the slab's middle atoms, less the slab's r²SCAN+rVV10 Fermi level. The range is the span of those atoms' line-ups. That span is between single sites of a thin, relaxed slab, and isn't the mean's error. In 173 test designs the innermost atoms alone moved the mean by at most about 0.25 eV.", "bulk_HSE06_and_r2SCAN_edges_seconds_on_16_CPUs": 12, "structure_relaxed_by_PET_MAD": {"cell_angstrom": [[6.352, 5.173, 0.0], [-6.352, 10.345, 0.0], [0.0, 0.0, 26.266]], "elements": ["Ga", "Ga", "Ga", "Ga", "Ga", "Ga", "N", "N", "N", "N", "N", "N", "Ga", "Ga", "Ga", "Ga", "Ga", "Ga", "N", "N", "N", "N", "N", "N", "Ga", "Ga", "Ga", "Ga", "Ga", "Ga", "N", "N", "N", "N", "N", "N", "Ga", "Ga", "Ga", "Ga", "Ga", "Ga", "N", "N", "N", "N", "N", "N", "Ga", "Ga", "Ga", "Ga", "Ga", "Ga", "N", "N", "N", "N", "N", "N", "Ga", "Ga", "Ga", "Ga", "Ga", "Ga", "N", "N", "N", "N", "N", "N", "Re", "Re", "Re", "Re", "Re", "Re", "Re", "Re", "Re", "Re", "Re", "Re", "Re", "Re", "Re", "Re", "Re", "Re", "Re", "Re", "Re", "Re", "Re", "Re", "Re", "Re", "Re", "Re", "Re", "Re", "Re", "Re", "Re", "Re", "Re", "Re", "Re", "Re", "Re", "Re", "Re", "Re", "Re", "Re", "Re", "Re", "Re", "Re", "Re", "Re", "Re", "Re", "Re", "Re", "Re", "Re", "Re", "Re", "Re", "Re"], "positions_angstrom": [[-3.177, 5.331, 5.717], [-3.177, 10.504, 5.717], [-0.001, 0.158, 5.717], [-0.001, 5.331, 5.717], [-0.001, 10.504, 5.717], [3.175, 5.331, 5.717], [-3.178, 7.125, 5.5], [-3.178, 12.298, 5.5], [-0.002, 1.953, 5.5], [-0.002, 7.125, 5.5], [-0.002, 12.298, 5.5], [3.175, 7.125, 5.5], [-1.59, 7.743, 6.298], [-1.59, 12.916, 6.298], [1.586, 2.57, 6.298], [1.586, 7.743, 6.298], [1.586, 12.916, 6.298], [4.763, 7.743, 6.298], [-1.589, 9.685, 6.34], [4.763, 4.512, 6.34], [1.587, 4.512, 6.34], [1.587, 9.685, 6.34], [-4.765, 9.685, 6.34], [-1.589, 4.512, 6.34], [-1.588, 5.181, 8.232], [-1.588, 10.354, 8.232], [-4.764, 10.354, 8.232], [1.588, 5.181, 8.232], [1.588, 10.354, 8.232], [4.764, 5.181, 8.232], [-1.588, 7.13, 8.232], [-1.588, 12.303, 8.232], [1.588, 1.957, 8.232], [1.588, 7.13, 8.232], [1.588, 12.303, 8.232], [4.764, 7.13, 8.232], [-3.175, 7.754, 9.116], [3.18, 2.589, 9.093], [-0.001, 2.581, 9.085], [0.001, 7.759, 9.108], [-0.004, 12.929, 9.11], [3.175, 7.753, 9.093], [-3.147, 9.711, 9.177], [3.18, 4.539, 9.147], [-0.008, 4.53, 9.11], [-0.01, 9.715, 9.199], [-0.001, 14.878, 9.139], [3.165, 9.701, 9.155], [3.137, 10.317, 11.024], [-3.156, 10.382, 11.037], [0.035, 15.516, 11.004], [-0.014, 5.159, 10.955], [0.007, 10.355, 11.047], [3.18, 5.168, 11.015], [-3.195, 7.088, 10.936], [-3.162, 12.313, 10.927], [-0.002, 1.944, 10.908], [0.013, 7.127, 10.938], [-0.02, 12.29, 10.957], [3.169, 7.114, 10.932], [-1.582, 7.378, 11.954], [-1.607, 12.912, 11.913], [1.579, 2.604, 11.843], [1.617, 7.675, 11.921], [-4.778, 7.73, 11.879], [-1.604, 2.516, 11.843], [-1.53, 9.929, 12.416], [4.775, 4.567, 12.002], [1.545, 4.551, 11.86], [1.578, 9.662, 12.046], [-4.708, 9.666, 11.836], [-1.595, 4.583, 11.962], [2.346, 11.903, 14.239], [1.806, 14.704, 13.961], [5.557, 5.326, 14.007], [5.317, 8.127, 14.255], [4.803, 10.724, 13.989], [4.363, 13.72, 14.119], [4.003, 16.371, 14.066], [7.765, 6.965, 14.26], [7.48, 9.788, 13.963], [6.816, 12.443, 14.224], [6.567, 15.291, 13.902], [-0.176, 12.873, 14.19], [9.941, 8.785, 14.192], [9.463, 11.649, 14.187], [2.602, 9.163, 14.129], [3.274, 10.579, 16.291], [2.806, 13.412, 16.289], [0.289, 14.45, 16.201], [6.204, 6.824, 16.349], [5.799, 9.647, 16.31], [5.32, 12.356, 16.323], [4.951, 15.125, 16.27], [2.431, 16.106, 16.307], [8.325, 8.583, 16.264], [7.917, 11.29, 16.273], [7.465, 14.076, 16.219], [0.714, 11.607, 16.257], [4.524, 17.86, 16.278], [10.473, 10.286, 16.262], [3.668, 7.868, 16.302], [2.269, 11.89, 18.542], [1.846, 14.649, 18.542], [5.657, 5.338, 18.542], [5.234, 8.097, 18.542], [4.81, 10.856, 18.542], [4.386, 13.614, 18.542], [3.963, 16.373, 18.542], [7.774, 7.062, 18.542], [7.351, 9.821, 18.542], [6.928, 12.58, 18.542], [6.504, 15.339, 18.542], [-0.272, 12.925, 18.542], [9.892, 8.786, 18.542], [9.468, 11.545, 18.542], [2.692, 9.131, 18.542], [3.257, 10.626, 20.766], [2.834, 13.384, 20.766], [0.293, 14.419, 20.766], [6.222, 6.832, 20.766], [5.798, 9.591, 20.766], [5.375, 12.35, 20.766], [4.951, 15.109, 20.766], [2.41, 16.143, 20.766], [8.339, 8.557, 20.766], [7.916, 11.315, 20.766], [7.492, 14.074, 20.766], [0.716, 11.66, 20.766], [4.528, 17.868, 20.766], [10.457, 10.281, 20.766], [3.681, 7.867, 20.766]]}, "structure_relaxed_by_DFT": {"cell_angstrom": [[6.352, 5.173, 0.0], [-6.352, 10.345, 0.0], [0.0, 0.0, 26.266]], "elements": ["Ga", "Ga", "Ga", "Ga", "Ga", "Ga", "N", "N", "N", "N", "N", "N", "Ga", "Ga", "Ga", "Ga", "Ga", "Ga", "N", "N", "N", "N", "N", "N", "Ga", "Ga", "Ga", "Ga", "Ga", "Ga", "N", "N", "N", "N", "N", "N", "Ga", "Ga", "Ga", "Ga", "Ga", "Ga", "N", "N", "N", "N", "N", "N", "Ga", "Ga", "Ga", "Ga", "Ga", "Ga", "N", "N", "N", "N", "N", "N", "Ga", "Ga", "Ga", "Ga", "Ga", "Ga", "N", "N", "N", "N", "N", "N", "Re", "Re", "Re", "Re", "Re", "Re", "Re", "Re", "Re", "Re", "Re", "Re", "Re", "Re", "Re", "Re", "Re", "Re", "Re", "Re", "Re", "Re", "Re", "Re", "Re", "Re", "Re", "Re", "Re", "Re", "Re", "Re", "Re", "Re", "Re", "Re", "Re", "Re", "Re", "Re", "Re", "Re", "Re", "Re", "Re", "Re", "Re", "Re", "Re", "Re", "Re", "Re", "Re", "Re", "Re", "Re", "Re", "Re", "Re", "Re"], "positions_angstrom": [[-3.177, 5.331, 5.717], [-3.177, 10.504, 5.717], [-0.001, 0.158, 5.717], [-0.001, 5.331, 5.717], [-0.001, 10.504, 5.717], [3.175, 5.331, 5.717], [-3.178, 7.125, 5.5], [-3.178, 12.298, 5.5], [-0.002, 1.953, 5.5], [-0.002, 7.125, 5.5], [-0.002, 12.298, 5.5], [3.175, 7.125, 5.5], [-1.59, 7.743, 6.298], [-1.59, 12.916, 6.298], [1.586, 2.57, 6.298], [1.586, 7.743, 6.298], [1.586, 12.916, 6.298], [4.763, 7.743, 6.298], [-1.589, 9.685, 6.34], [4.763, 4.512, 6.34], [1.587, 4.512, 6.34], [1.587, 9.685, 6.34], [-4.765, 9.685, 6.34], [-1.589, 4.512, 6.34], [-1.588, 5.181, 8.232], [-1.588, 10.354, 8.232], [-4.764, 10.354, 8.232], [1.588, 5.181, 8.232], [1.588, 10.354, 8.232], [4.764, 5.181, 8.232], [-1.588, 7.13, 8.232], [-1.588, 12.303, 8.232], [1.588, 1.957, 8.232], [1.588, 7.13, 8.232], [1.588, 12.303, 8.232], [4.764, 7.13, 8.232], [-3.176, 7.755, 9.121], [3.178, 2.582, 9.1], [0.002, 2.579, 9.093], [0.0, 7.76, 9.109], [-0.004, 12.925, 9.112], [3.174, 7.75, 9.097], [-3.151, 9.712, 9.163], [3.18, 4.533, 9.124], [-0.006, 4.531, 9.104], [-0.01, 9.713, 9.176], [-0.0, 14.874, 9.118], [3.169, 9.7, 9.142], [3.137, 10.316, 11.026], [-3.148, 10.38, 11.048], [0.043, 15.522, 10.983], [-0.016, 5.168, 10.954], [-0.01, 10.347, 11.048], [3.201, 5.164, 10.991], [-3.193, 7.086, 10.936], [-3.169, 12.317, 10.929], [0.003, 1.946, 10.903], [0.009, 7.122, 10.928], [-0.022, 12.277, 10.946], [3.166, 7.101, 10.924], [-1.583, 7.428, 11.948], [-1.606, 12.914, 11.904], [1.582, 2.622, 11.852], [1.612, 7.695, 11.92], [-4.78, 7.745, 11.88], [-1.609, 2.511, 11.839], [-1.568, 9.888, 12.346], [4.796, 4.557, 11.95], [1.569, 4.564, 11.825], [1.572, 9.668, 11.996], [-4.719, 9.673, 11.815], [-1.586, 4.567, 11.956], [2.329, 11.894, 14.224], [1.783, 14.649, 13.985], [5.512, 5.311, 13.969], [5.308, 8.135, 14.233], [4.766, 10.737, 13.97], [4.374, 13.715, 14.136], [4.0, 16.337, 14.05], [7.722, 6.904, 14.231], [7.476, 9.731, 13.901], [6.801, 12.389, 14.194], [6.59, 15.274, 13.908], [-0.206, 12.877, 14.178], [9.892, 8.742, 14.222], [9.43, 11.624, 14.165], [2.589, 9.133, 14.162], [3.267, 10.578, 16.255], [2.798, 13.376, 16.25], [0.272, 14.429, 16.188], [6.186, 6.816, 16.278], [5.78, 9.628, 16.243], [5.311, 12.354, 16.285], [4.937, 15.117, 16.212], [2.407, 16.08, 16.267], [8.304, 8.544, 16.245], [7.893, 11.271, 16.242], [7.451, 14.067, 16.206], [0.687, 11.621, 16.218], [4.501, 17.848, 16.261], [10.46, 10.267, 16.228], [3.64, 7.846, 16.259], [2.25, 11.884, 18.524], [1.826, 14.643, 18.524], [5.638, 5.332, 18.524], [5.214, 8.091, 18.524], [4.791, 10.85, 18.524], [4.367, 13.608, 18.524], [3.944, 16.367, 18.524], [7.755, 7.056, 18.524], [7.332, 9.815, 18.524], [6.908, 12.574, 18.524], [6.485, 15.333, 18.524], [-0.291, 12.919, 18.524], [9.873, 8.781, 18.524], [9.449, 11.539, 18.524], [2.673, 9.126, 18.524], [3.238, 10.62, 20.749], [2.814, 13.379, 20.749], [0.273, 14.413, 20.749], [6.202, 6.827, 20.749], [5.779, 9.585, 20.749], [5.355, 12.344, 20.749], [4.932, 15.103, 20.749], [2.391, 16.138, 20.749], [8.32, 8.551, 20.749], [7.896, 11.31, 20.749], [7.473, 14.068, 20.749], [0.697, 11.654, 20.749], [4.508, 17.862, 20.749], [10.437, 10.275, 20.749], [3.661, 7.861, 20.749]]}, "notes_on_the_results": {"warnings": ["The ceramic's top, from which the height is taken, is at its highest N, and 0.51 Å above the bare face's. Of the atoms in its outer 1 Å, 4 of 12 N have risen by 0.11 to 0.51 Å and 6 of 12 Ga have risen by 0.23 to 0.34 Å. The rest have kept their heights within 0.1 Å."]}, "run_times": ["search of a film's placings with PET-MAD (132 atoms): 146 s on 16 vCPUs (AMD EPYC).", "r²SCAN+rVV10 relaxation of a slab, 5 runs (60 to 132 atoms): 39 to 790 s each on 16 vCPUs (AMD EPYC, Intel Xeon).", "r²SCAN+rVV10 levels of a slab (132 atoms): 96 s on 16 vCPUs (AMD EPYC)."]}